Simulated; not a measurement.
{"molecule": "ZrCl(NMe2)", "what": "The cross section and rate for the ionisation of chloro(dimethylamido)zirconium by electrons, with its polarisability, in the gas", "formula": "C2H6ClNZr", "ligands": {"NMe2": "dimethylamido"}, "about": "Each species is calculated as one molecule in vacuum, in its lowest form found. Molecules are chosen to fill series, and some have never been made.", "series": ["The ions of MCl(NMe2), in the gas", "The ions of Zr(NMe2)X, in the gas", "The ions of ZrClX, in the gas", "The ions of ZrClₙ(NMe2), in the gas", "The ions of ZrCl₂₋ₙ(NMe2)ₙ, in the gas", "The ions of ZrCl(NMe2)ₙ, in the gas"], "method": {"structure": "The lowest form found of the neutral, a triplet, from starts that the learned potential OrbMol-v2 proposed. It was relaxed in ωB97X-D3(BJ), in PySCF.", "cross_section": "The binary-encounter-Bethe (BEB) model of Kim and Rudd (Phys. Rev. A 50, 3954), a formula with no fitted constant, on the binding and kinetic energies of Hartree–Fock orbitals from PySCF 2.15.1. Those are in def2-TZVP. The level with the largest share (99%) of the orbital that ωB97X-D3(BJ)'s ion lacks is moved to ωB97M-V's vertical ionisation energy, as is any that lies above that, and the others keep Hartree–Fock's energies, which are often too deep. The rates depend strongly on those levels, so they're rougher than the peak. It's the total over all the ions that a collision gives, but leaves out excitation followed by autoionisation. Orbitals of like energies are listed together. Atoms beyond Ne have that basis uncontracted, and SBKJC core potentials, after Huo and Kim (Chem. Phys. Lett. 319, 576). Ionisation from those cores is left out.", "on_G₀W₀'s_levels": "The same sum, on ωB97X-D3(BJ)'s orbitals in that basis, with their binding energies from PySCF's G₀W₀ (density-fitted, by analytic continuation), and with no level moved. Each estimates a band of the photoelectron spectrum, without spin–orbit coupling, though beyond about 20 eV a real band often breaks up into satellites. Levels that DFT puts deeper than 40 eV only keep DFT's energies, and are marked so. A level's make-up is Löwdin's, in the free atoms' orbitals. Each spin has levels of its own, which only roughly stand for the ion's multiplets.", "dipole_and_polarisability": "ωB97M-V without its VV10 term, in PySCF, with all electrons in x2c-TZVPPall and diffuse functions. The polarisability is the electronic part alone, from the dipole in small static fields."}, "checks_against_measurements": ["On 1 measured peak cross section of a transition metal's compound, BEB on Hartree–Fock's levels is off by 0.30 Å² (2.0%), but that is too few to judge. BEB on G₀W₀'s levels is off by 9.7%.", "The rates, and the cross sections away from the peak, aren't checked.", "On 23 measured first photoelectron bands of transition metals' compounds (mostly closed shells), G₀W₀ is off by a mean of 0.25 eV (2.6%) and at most 0.7 eV, which passes the limit of 5% that was set beforehand. Their deeper levels aren't checked.", "On 16 measured polarisabilities (of hydrides, halides, three metallocenes and OsO4), ωB97M-V is off by a mean of 0.31 Å³ (3.6%), which passes the limit of 6% that was set beforehand, as do its trends. It had no case like this one, so this counts as unchecked."], "doubts": ["Some of these results are doubtful; see the notes after them."], "vertical_ionisation_energy_eV": {"ωB97M-V": 6.33, "PBE0-D3(BJ)": 6.44, "r²SCAN-D4": 6.46, "B2GP-PLYP-D3(BJ)": 6.39, "CCSD(T)": 6.46}, "Hartree–Fock_orbitals_[binding_eV,kinetic_eV,electrons]": [[6.9, 17.5, 1, "moved to the ionisation energy"], [8.5, 36.8, 1], [9.6, 37.7, 1], [10.0, 40.0, 1], [11.9, 26.4, 2], [12.0, 22.0, 2], [12.6, 33.3, 2], [13.0, 30.5, 2], [14.4, 33.6, 2], [15.1, 27.6, 2], [16.7, 33.9, 2], [17.2, 26.1, 2], [17.4, 28.7, 2], [22.7, 40.3, 2], [26.3, 36.8, 2], [28.1, 15.9, 2], [32.1, 47.1, 2], [39.6, 41.6, 2], [40.8, 39.5, 1], [41.9, 40.2, 3], [67.5, 27.7, 1], [68.9, 27.4, 1], [306.4, 436.0, 4], [422.8, 601.9, 2]], "BEB_cross_section_Å²": {"8 eV": 0.483, "10 eV": 1.16, "12 eV": 2.0, "15 eV": 3.94, "20 eV": 7.36, "30 eV": 11.9, "50 eV": 15.3, "70 eV": 15.9, "100 eV": 15.3, "200 eV": 11.9, "500 eV": 6.93, "1000 eV": 4.18}, "its_peak": {"eV": 70, "Å²": 15.9}, "BEB_rate_coefficient_for_Maxwellian_electrons_m³_per_s": {"kT = 2 eV": {"value": 1.4e-15, "with_the_methods'_highest_and_lowest_ionisation_energies": [1.3e-15, 1.4e-15]}, "kT = 3 eV": {"value": 6.9e-15, "with_the_methods'_highest_and_lowest_ionisation_energies": [6.6e-15, 6.9e-15]}, "kT = 5 eV": {"value": 3.1e-14, "with_the_methods'_highest_and_lowest_ionisation_energies": [3.1e-14, 3.1e-14]}, "kT = 10 eV": {"value": 1.3e-13, "with_the_methods'_highest_and_lowest_ionisation_energies": [1.3e-13, 1.3e-13]}}, "on_G₀W₀'s_levels": {"G₀W₀_levels_[binding_eV,kinetic_eV,electrons,make-up]": [[6.5, 20.0, 1, "51% Zr 5s, 40% Zr 4d"], [6.7, 35.5, 1, "91% Zr 4d"], [9.0, 39.9, 2, "64% N 2p"], [11.0, 28.6, 2, "74% Cl 3p"], [11.2, 22.3, 2, "91% Cl 3p"], [11.6, 33.0, 2, "50% Cl 3p"], [12.0, 30.8, 2, "55% Cl 3p"], [13.6, 34.0, 2, "52% C 2p, 33% H 1s"], [14.3, 28.2, 2, "59% C 2p, 38% H 1s"], [15.5, 35.1, 2, "47% C 2p, 28% N 2p"], [16.0, 27.7, 4, "51% C 2p, 25% H 1s"], [20.3, 41.4, 2, "32% H 1s, 23% C 2p"], [23.3, 38.0, 2, "47% C 2s, 31% H 1s"], [23.5, 16.0, 2, "90% Cl 3s"], [27.5, 47.7, 2, "40% N 2s, 27% C 2s"], [35.9, 40.7, 3, "97% Zr 4p"], [36.8, 40.3, 3, "98% Zr 4p"], [60.1, 27.7, 2, "98% Zr 4s", "DFT's"], [280.5, 435.5, 4, "99% C 1s", "DFT's"], [391.9, 601.4, 2, "100% N 1s", "DFT's"]], "BEB_cross_section_Å²": {"8 eV": 0.568, "10 eV": 1.48, "12 eV": 2.64, "15 eV": 5.06, "20 eV": 8.99, "30 eV": 14.0, "50 eV": 17.7, "70 eV": 18.2, "100 eV": 17.3, "200 eV": 13.4, "500 eV": 7.71, "1000 eV": 4.64}, "its_peak": {"eV": 66, "Å²": 18.2}, "BEB_rate_coefficient_for_Maxwellian_electrons_m³_per_s": {"kT = 2 eV": 1.8e-15, "kT = 3 eV": 8.6e-15, "kT = 5 eV": 3.9e-14, "kT = 10 eV": 1.6e-13}, "agreement": "Its first level, at 6.54 eV, is 3% above ωB97M-V's vertical ionisation energy without its spin–orbit shift. Its peak is 14% above that on Hartree–Fock's levels, and its rate at kT = 3 eV is 25% above theirs."}, "in_ωB97M-V": {"dipole_moment_D": 3.92, "mean_polarisability_Å³": 18.5}, "atoms_in_ωB97X-D3(BJ)_Å": "Zr 0.000 0.000 0.000; Cl -2.193 -0.769 0.485; C 2.373 0.571 -1.429; N 1.074 -0.028 -1.696; C 0.912 -0.473 -3.062; H 3.196 -0.135 -1.596; H 2.548 1.467 -2.038; H 2.446 0.892 -0.371; H -0.079 -0.912 -3.196; H 1.016 0.361 -3.769; H 1.661 -1.232 -3.327", "notes_on_the_results": {"doubts": ["The methods disagree on the spin of ZrCl(NMe2): the singlet is lower in ωB97M-V, by up to 0.02 eV. The relaxed ZrCl(NMe2) is taken as the triplet in every method."]}, "run_times": ["ωB97X-D3(BJ) relaxations of a neutral species, with its vibrations, and its single points in four functionals and with spin–orbit coupling, and its ions at that structure, its Hartree–Fock orbitals and its dipole in small fields, in PySCF (11 atoms): 2,030 s on 8 vCPUs (AMD EPYC).", "ωB97X-D3(BJ) single points of a neutral and its cation, with the neutral's Hartree–Fock orbitals and G0W0 levels, in PySCF (11 atoms): 136 s on 4 vCPUs (Intel Xeon)."]}